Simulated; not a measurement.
{"formula": "C13H10Cl2N2PtS", "space_group": "P-1", "property": "electric field gradients and quadrupole couplings", "method": {"name": "r²SCAN+rVV10", "program": "dft", "known_error": "In our tests on 74 crystals, 83 quadrupole couplings of various elements lay typically 10% from the measured ones, and within 25% four times in five, though small ones can be far off."}, "notes": ["The gradients are for atoms at rest. Vzz is the tensor's principal value of largest size. A coupling is the size of eQVzz/h, for the isotope's tabulated quadrupole moment Q (Stone, IAEA, INDC(NDS)-0833, 2021). A site's number counts its element's sites in the structure's order.", "Spin–orbit coupling is left out, which can move the gradients at and beside Pt. In our tests it moved some heavy elements' by next to nothing, and Bi's in Bi₂Se₃ by over half.", "Our tests had no ²H, and no ¹⁴N in a molecule. Where water or a CH₃, NH₃ or NH₄ group turns, a measured coupling is an average, and can be far smaller."], "caution": "Some of these results are doubtful; see the notes after them.", "values": {"sites": {"N1": {"Vzz_1e21_V_per_m2": -10.6, "asymmetry": 0.01, "isotope": "14N", "quadrupole_coupling_size_MHz": 5.22, "highest_NQR_line_MHz": 3.93}, "N2": {"Vzz_1e21_V_per_m2": -2.94, "asymmetry": 0.91, "isotope": "14N", "quadrupole_coupling_size_MHz": 1.45, "highest_NQR_line_MHz": 1.42}, "H1": {"Vzz_1e21_V_per_m2": 2.86, "asymmetry": 0.07, "isotope": "2H", "quadrupole_coupling_size_MHz": 0.198, "highest_NQR_line_MHz": 0.152}, "H2": {"Vzz_1e21_V_per_m2": 2.8, "asymmetry": 0.03, "isotope": "2H", "quadrupole_coupling_size_MHz": 0.194, "highest_NQR_line_MHz": 0.147}, "H3": {"Vzz_1e21_V_per_m2": 2.9, "asymmetry": 0.06, "isotope": "2H", "quadrupole_coupling_size_MHz": 0.201, "highest_NQR_line_MHz": 0.154}, "H4": {"Vzz_1e21_V_per_m2": 2.88, "asymmetry": 0.06, "isotope": "2H", "quadrupole_coupling_size_MHz": 0.199, "highest_NQR_line_MHz": 0.152}, "H5": {"Vzz_1e21_V_per_m2": 2.75, "asymmetry": 0.04, "isotope": "2H", "quadrupole_coupling_size_MHz": 0.19, "highest_NQR_line_MHz": 0.144}, "H6": {"Vzz_1e21_V_per_m2": 2.77, "asymmetry": 0.05, "isotope": "2H", "quadrupole_coupling_size_MHz": 0.191, "highest_NQR_line_MHz": 0.145}, "H7": {"Vzz_1e21_V_per_m2": 2.91, "asymmetry": 0.05, "isotope": "2H", "quadrupole_coupling_size_MHz": 0.201, "highest_NQR_line_MHz": 0.153}, "H8": {"Vzz_1e21_V_per_m2": 2.9, "asymmetry": 0.05, "isotope": "2H", "quadrupole_coupling_size_MHz": 0.2, "highest_NQR_line_MHz": 0.153}, "H9": {"Vzz_1e21_V_per_m2": 2.85, "asymmetry": 0.06, "isotope": "2H", "quadrupole_coupling_size_MHz": 0.197, "highest_NQR_line_MHz": 0.151}, "H10": {"Vzz_1e21_V_per_m2": 2.85, "asymmetry": 0.08, "isotope": "2H", "quadrupole_coupling_size_MHz": 0.197, "highest_NQR_line_MHz": 0.152}, "Pt": {"Vzz_1e21_V_per_m2": null}, "C1": {"Vzz_1e21_V_per_m2": 2.22, "asymmetry": 0.34}, "C2": {"Vzz_1e21_V_per_m2": -3.84, "asymmetry": 0.52}, "C3": {"Vzz_1e21_V_per_m2": 3.2, "asymmetry": 0.11}, "C4": {"Vzz_1e21_V_per_m2": 2.4, "asymmetry": 0.46}, "C5": {"Vzz_1e21_V_per_m2": -2.24, "asymmetry": 0.27}, "C6": {"Vzz_1e21_V_per_m2": 3.65, "asymmetry": 0.23}, "C7": {"Vzz_1e21_V_per_m2": 3.15, "asymmetry": 0.03}, "C8": {"Vzz_1e21_V_per_m2": 2.99, "asymmetry": 0.33}, "C9": {"Vzz_1e21_V_per_m2": -2.48, "asymmetry": 0.13}, "C10": {"Vzz_1e21_V_per_m2": 3.07, "asymmetry": 0.05}, "C11": {"Vzz_1e21_V_per_m2": -2.41, "asymmetry": 0.28}, "C12": {"Vzz_1e21_V_per_m2": 3.28, "asymmetry": 0.05}, "C13": {"Vzz_1e21_V_per_m2": 2.77, "asymmetry": 0.2}, "S": {"Vzz_1e21_V_per_m2": -20.5, "asymmetry": 0.66, "isotope": "33S", "quadrupole_coupling_size_MHz": 34.4, "highest_NQR_line_MHz": 18.4}, "Cl1": {"Vzz_1e21_V_per_m2": 33.6, "asymmetry": 0.16, "Vzz_axis": "towards a neighbouring C", "isotope": "35Cl", "quadrupole_coupling_size_MHz": 66.3, "highest_NQR_line_MHz": 33.3}, "Cl2": {"Vzz_1e21_V_per_m2": 17.8, "asymmetry": 0.42, "Vzz_axis": "towards a neighbouring Pt", "isotope": "35Cl", "quadrupole_coupling_size_MHz": 35.1, "highest_NQR_line_MHz": 18.1}}}, "structure": {"cell": {"a": 7.171, "b": 8.645, "c": 11.03, "alpha": 105.21, "beta": 91.78, "gamma": 97.08}, "sites": [["N", "2i", 0.222, 0.0852, 0.0086], ["N", "2i", 0.2647, 0.9413, 0.9732], ["H", "2i", 0.0817, 0.4432, 0.3649], ["H", "2i", 0.0863, 0.4622, 0.8508], ["H", "2i", 0.1346, 0.3671, 0.1361], ["H", "2i", 0.1851, 0.9712, 0.3872], ["H", "2i", 0.229, 0.3696, 0.9401], ["H", "2i", 0.2818, 0.3657, 0.7835], ["H", "2i", 0.2549, 0.0881, 0.7873], ["H", "2i", 0.3255, 0.9682, 0.5664], ["H", "2i", 0.4098, 0.6909, 0.502], ["H", "2i", 0.4405, 0.5369, 0.6618], ["Pt", "2i", 0.2816, 0.8117, 0.0936], ["C", "2i", 0.1144, 0.3239, 0.3183], ["C", "2i", 0.1309, 0.2101, 0.3856], ["C", "2i", 0.1422, 0.2807, 0.1909], ["C", "2i", 0.1746, 0.0554, 0.3308], ["C", "2i", 0.1874, 0.1266, 0.1341], ["C", "2i", 0.2047, 0.0112, 0.2037], ["C", "2i", 0.2275, 0.436, 0.8688], ["C", "2i", 0.2953, 0.9681, 0.7582], ["C", "2i", 0.3063, 0.8798, 0.847], ["C", "2i", 0.3333, 0.8993, 0.6351], ["C", "2i", 0.3594, 0.7243, 0.8118], ["C", "2i", 0.3817, 0.7432, 0.5992], ["C", "2i", 0.397, 0.6563, 0.6878], ["S", "2i", 0.3913, 0.6198, 0.9287], ["Cl", "2i", 0.0958, 0.2629, 0.5454], ["Cl", "2i", 0.3095, 0.682, 0.2495]], "relaxed_in": "r²SCAN+rVV10", "starting_structure": "a measured one from the Crystallography Open Database"}, "ground_state": {"method": "r²SCAN+rVV10", "program": "dft", "energy_above_hull_meV_per_atom": 338, "magnetic_order": "none"}, "notes_on_the_results": {"notes": ["In 10²¹ V/m², Vzz comes out as +36.7 (asymmetry 0.81) at Pt. That isn't given as a value, since it's what is left of large parts that cancel, on which our codes have disagreed.", "By Löwdin's projections, Cl1's p orbital along the axis of Vzz holds 1.28 electrons, and the two across it 1.93 each on average; Cl2's p orbital along the axis of Vzz holds 1.65 electrons, and the two across it 1.95 each on average. These counts move charge from anions to cations, so they compare only between sites with like neighbours, and to about 0.03 electron. In our tests such counts followed large changes of a gradient, but not always those of about 10%.", "Where the asymmetry is near 1, Vzz's sign and axis say little.", "The remaining notes are on the crystal's structure and ground state.", "Its volume ends 5% smaller than in the measured structure from which it began. The calculation leaves out thermal and zero-point expansion.", "In our tests on crystals of molecules, so narrow a gap in r²SCAN+rVV10 was typically 25 to 40% narrower than HSE06's."]}, "run_times": {"this_property": ["r²SCAN+rVV10 single point with electric field gradients (58 atoms, 72 k-points): 34 s on 16 vCPUs (Intel Xeon).", "r²SCAN+rVV10 single point (58 atoms, 72 k-points): 1.9 min on 16 vCPUs (Intel Xeon).", "Together these used 39 vCPU-minutes."]}}